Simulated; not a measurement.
{"formula": "TaRu2P", "space_group": "Pnma", "property": "Mössbauer parameters", "of": {"nucleus": "99Ru"}, "method": {"name": "r²SCAN", "program": "dft", "known_error": "In our tests its isomer shifts missed 11 measured ones by 0.06 mm/s on average, of a range of 1.9."}, "notes": ["The parameters are for atoms at rest. Velocities are for the γ ray of 89.4 keV. The coupling is eQVzz, for the excited level's tabulated quadrupole moment Q of +231 mb (Stone, IAEA, INDC(NDS)-0833, 2021). A site's number counts its element's sites in the structure's order.", "The isomer shift is against Ru metal, from the density at the nucleus by a straight line that is fitted to the measured shifts of 11 sites. Four of those are complex ions, which we calculated in salts of our own choice. We haven't compared this nucleus's calculated couplings with measured ones.", "Spin–orbit coupling is left out, which can move the gradients at and beside Ta. In our tests it moved some heavy elements' by next to nothing, and Bi's in Bi₂Se₃ by over half.", "Where the asymmetry is near 1, the signs and Vzz's axis say little."], "structure": {"cell": {"a": 6.17, "b": 3.906, "c": 9.306}, "sites": [["Ta", "4c", 0.2441, 0.25, 0.1762], ["Ru", "4c", 0.3404, 0.25, 0.4787], ["Ru", "4c", 0.4519, 0.25, 0.9028], ["P", "4c", 0.0751, 0.25, 0.8326]], "relaxed_in": "r²SCAN", "starting_structure": "a guess, made by putting other elements into another crystal's structure, and relaxing or resizing it with learned potentials"}, "values": {"sites": {"Ru1": {"isomer_shift_mm_per_s": -0.18, "quadrupole_coupling_mm_per_s": 0.27, "Vzz_1e21_V_per_m2": 3.47, "asymmetry": 0.97, "Vzz_axis": "along b"}, "Ru2": {"isomer_shift_mm_per_s": -0.13, "quadrupole_coupling_mm_per_s": 0.56, "Vzz_1e21_V_per_m2": 7.19, "asymmetry": 0.91, "Vzz_axis": "at 81° to its shortest bond (to P)"}}, "mean_isomer_shift_mm_per_s": -0.15}, "ground_state": {"method": "r²SCAN", "program": "dft", "energy_above_hull_meV_per_atom": 0, "magnetic_order": "none"}, "notes_on_the_results": {"notes": ["By Löwdin's projections, Ru1's d orbitals hold 7.37 electrons, and dxy + dx²−y² − (dxz + dyz)/2 − dz² is −0.01, with z along the axis of Vzz; Ru2's d orbitals hold 7.31 electrons, and dxy + dx²−y² − (dxz + dyz)/2 − dz² is +0.19, with z along the axis of Vzz. These counts move charge from anions to cations, so they compare only between sites with like neighbours, and to about 0.03 electron. A positive imbalance makes Vzz more positive, but uneven p orbitals, which aren't counted, often outweigh it."]}, "run_times": {"this_property": ["r²SCAN single point with electric field gradients, 2 runs (16 atoms): 13 s (384 k-points) and 20 s (840 k-points) on 16 vCPUs (AMD EPYC).", "r²SCAN single point (16 atoms, 384 k-points): 17 s on 16 vCPUs (AMD EPYC).", "Together these used 13 vCPU-minutes."]}}